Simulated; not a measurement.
{"series": "A molecule breaks one of a surface atom's bonds (the etchant: HCl; the proton's relay: none; the atom's end groups: Cl₃; the atom's bonds to the solid: 1; the earlier steps: 2 × Cl₂; the kind of bond: one to the solid)", "what_changes": "the surface and its site", "about": "These values are gathered from the members' own records, and the series may have further members that aren't given here. A pair of members is compared in the methods that have both. The methods disagree on it if two put it in opposite orders, each by more than any stated margin, and it's otherwise too close to tell if one is within that margin. Signs are counted likewise. A percentage is null where the mean size is within the margin. Agreement between methods doesn't show that they're right.", "quantities": [{"quantity": "the adsorption energy, in eV", "methods_and_checks": [{"for": ["Ge(100)-(2×1), with one Cl on each dimer atom; site 1; (*Ge)GeCl₃; bond to *Ge (a back bond)", "Si₀.₅Ge₀.₅(100)-(2×1), with one Cl on each dimer atom; site 1; (*Si)SiCl₃; bond to *Si (a back bond)", "Si₀.₅Ge₀.₅(100)-(2×1), with one Cl on each dimer atom; site 2; (*Si)GeCl₃; bond to *Si (a back bond)"], "about": "Plane-wave PAW DFT on slabs in the DFT code, with no zero-point terms. A learned potential proposed the structures, r²SCAN+rVV10 converged them, and any other method is a single point on those. Where 17 saddles from the same search were set against experiments, mostly for small molecules on silicon and metals, r²SCAN+rVV10's energy from the gas was off by 0.38 eV on average (70% of their mean size), and too low in 16. Against seven measured activation energies of eliminations from silanes, halodisilanes and germanes in the gas, r²SCAN+rVV10 with zero-point terms was off by 0.18 eV on average (8%), and missed our mark on the changes between like reactions (0.28 eV off, or about 100% of their mean size). On those molecules ωB97M-V (7%) and CCSD(T) (5%) met our marks. The highest step of one atom's removal didn't predict the measured activation energies of eight whole etches of Si and SiO₂, and missed our mark. Three of those, all by halogens or their atoms, had a stage for which no path to a stable product was found, and the other five were off by 0.8 eV on average (about 80%). RPBE has no dispersion term, so can put a state that dispersion binds, as it does a large adsorbed molecule, far too high. The methods' agreement is therefore also counted without it. A value “on a cluster” is a hybrid's on the slab, corrected to the named method on a cluster that is cut from it, and so isn't independent of that hybrid's."}, {"for": ["Si(100)-(2×1), with one Cl on each dimer atom; site 1; (*Si)SiCl₃; bond to *Si (a back bond)"], "about": "Plane-wave PAW DFT on slabs in the DFT code, with no zero-point terms. A learned potential proposed the structures, r²SCAN+rVV10 converged them, and any other method is a single point on those. Where 17 saddles from the same search were set against experiments, mostly for small molecules on silicon and metals, r²SCAN+rVV10's energy from the gas was off by 0.38 eV on average (70% of their mean size), and too low in 16. Against seven measured activation energies of eliminations from silanes, halodisilanes and germanes in the gas, r²SCAN+rVV10 with zero-point terms was off by 0.18 eV on average (8%), and missed our mark on the changes between like reactions (0.28 eV off, or about 100% of their mean size). On those molecules ωB97M-V (7%) and CCSD(T) (5%) met our marks. The highest step of one atom's removal didn't predict the measured activation energies of eight whole etches of Si and SiO₂, and missed our mark. Three of those, all by halogens or their atoms, had a stage for which no path to a stable product was found, and the other five were off by 0.8 eV on average (about 80%). RPBE has no dispersion term, so can put a state that dispersion binds, as it does a large adsorbed molecule, far too high. The methods' agreement is therefore also counted without it."}], "members": [{"member": "Ge(100)-(2×1), with one Cl on each dimer atom; site 1; (*Ge)GeCl₃; bond to *Ge (a back bond)", "note": "Its own record lists a doubt. Earlier steps left its group in a pit, and the value includes the relief of any strain there. Its layer is crowded, and the value includes that strain or its relief.", "r²SCAN+rVV10": -0.21, "HSE06-D3(BJ)": -0.22, "rev-vdW-DF2": -0.2, "RPBE": 0.04, "ωB97M-V on a cluster": -0.19}, {"member": "Si(100)-(2×1), with one Cl on each dimer atom; site 1; (*Si)SiCl₃; bond to *Si (a back bond)", "note": "Its own record lists a doubt. Earlier steps left its group in a pit, and the value includes the relief of any strain there. Its layer is crowded, and the value includes that strain or its relief.", "r²SCAN+rVV10": -0.21, "HSE06-D3(BJ)": -0.22, "rev-vdW-DF2": -0.19, "RPBE": 0.05, "ωB97M-V": -0.2}, {"member": "Si₀.₅Ge₀.₅(100)-(2×1), with one Cl on each dimer atom; site 1; (*Si)SiCl₃; bond to *Si (a back bond)", "note": "Its own record lists a doubt. Its path starts with one bond already parted, for which no saddle was located. Earlier steps left its group in a pit, and the value includes the relief of any strain there. Its layer is crowded, and the value includes that strain or its relief.", "r²SCAN+rVV10": -0.21, "HSE06-D3(BJ)": -0.22, "rev-vdW-DF2": -0.2, "RPBE": 0.05, "ωB97M-V on a cluster": -0.2}, {"member": "Si₀.₅Ge₀.₅(100)-(2×1), with one Cl on each dimer atom; site 2; (*Si)GeCl₃; bond to *Si (a back bond)", "note": "Its own record lists a doubt. Its path starts with one bond already parted, for which no saddle was located. Earlier steps left its group in a pit, and the value includes the relief of any strain there. Its layer is crowded, and the value includes that strain or its relief.", "r²SCAN+rVV10": -0.21, "CCSD(T) on a cluster": -0.2, "HSE06-D3(BJ)": -0.22, "rev-vdW-DF2": -0.2, "RPBE": 0.04, "ωB97M-V on a cluster": -0.2}], "agreement": {"margin": 0.03, "all methods but RPBE and ωB97M-V on a cluster and CCSD(T) on a cluster": {"on_each_member's_sign": {"agree": 4, "disagree": 0}, "on_each_pair's_order": {"agree": 0, "disagree": 0, "too_close_to_tell": 6}}, "all methods": {"on_each_member's_sign": {"agree": 0, "disagree": 4}, "on_each_pair's_order": {"agree": 0, "disagree": 0, "too_close_to_tell": 6}}, "HSE06-D3(BJ) against r²SCAN+rVV10": {"on_each_member's_sign": {"agree": 4, "disagree": 0}, "on_each_pair's_order": {"agree": 0, "disagree": 0, "too_close_to_tell": 6}, "mean_difference": -0.01, "mean_absolute_difference_as_percent_of_the_mean_size": 4.8, "mean_absolute_difference_in_changes_between_members_as_percent_of_their_mean_size": null}, "rev-vdW-DF2 against r²SCAN+rVV10": {"on_each_member's_sign": {"agree": 4, "disagree": 0}, "on_each_pair's_order": {"agree": 0, "disagree": 0, "too_close_to_tell": 6}, "mean_difference": 0.0125, "mean_absolute_difference_as_percent_of_the_mean_size": 6.0, "mean_absolute_difference_in_changes_between_members_as_percent_of_their_mean_size": null}, "RPBE against r²SCAN+rVV10": {"on_each_member's_sign": {"agree": 0, "disagree": 4}, "on_each_pair's_order": {"agree": 0, "disagree": 0, "too_close_to_tell": 6}, "mean_difference": 0.255, "mean_absolute_difference_as_percent_of_the_mean_size": 121.4, "mean_absolute_difference_in_changes_between_members_as_percent_of_their_mean_size": null}, "ωB97M-V on a cluster against r²SCAN+rVV10": {"on_each_member's_sign": {"agree": 3, "disagree": 0}, "on_each_pair's_order": {"agree": 0, "disagree": 0, "too_close_to_tell": 3}, "mean_difference": 0.0133, "mean_absolute_difference_as_percent_of_the_mean_size": 6.3, "mean_absolute_difference_in_changes_between_members_as_percent_of_their_mean_size": null}}}, {"quantity": "the reaction energy, in eV", "methods_and_checks": [{"for": ["Ge(100)-(2×1), with one Cl on each dimer atom; site 1; (*Ge)GeCl₃; bond to *Ge (a back bond)", "Si₀.₅Ge₀.₅(100)-(2×1), with one Cl on each dimer atom; site 1; (*Si)SiCl₃; bond to *Si (a back bond)", "Si₀.₅Ge₀.₅(100)-(2×1), with one Cl on each dimer atom; site 2; (*Si)GeCl₃; bond to *Si (a back bond)"], "about": "Plane-wave PAW DFT on slabs in the DFT code, with no zero-point terms. A learned potential proposed the structures, r²SCAN+rVV10 converged them, and any other method is a single point on those. Where 17 saddles from the same search were set against experiments, mostly for small molecules on silicon and metals, r²SCAN+rVV10's energy from the gas was off by 0.38 eV on average (70% of their mean size), and too low in 16. Against seven measured activation energies of eliminations from silanes, halodisilanes and germanes in the gas, r²SCAN+rVV10 with zero-point terms was off by 0.18 eV on average (8%), and missed our mark on the changes between like reactions (0.28 eV off, or about 100% of their mean size). On those molecules ωB97M-V (7%) and CCSD(T) (5%) met our marks. The highest step of one atom's removal didn't predict the measured activation energies of eight whole etches of Si and SiO₂, and missed our mark. Three of those, all by halogens or their atoms, had a stage for which no path to a stable product was found, and the other five were off by 0.8 eV on average (about 80%). RPBE has no dispersion term, so can put a state that dispersion binds, as it does a large adsorbed molecule, far too high. The methods' agreement is therefore also counted without it. A value “on a cluster” is a hybrid's on the slab, corrected to the named method on a cluster that is cut from it, and so isn't independent of that hybrid's."}, {"for": ["Si(100)-(2×1), with one Cl on each dimer atom; site 1; (*Si)SiCl₃; bond to *Si (a back bond)"], "about": "Plane-wave PAW DFT on slabs in the DFT code, with no zero-point terms. A learned potential proposed the structures, r²SCAN+rVV10 converged them, and any other method is a single point on those. Where 17 saddles from the same search were set against experiments, mostly for small molecules on silicon and metals, r²SCAN+rVV10's energy from the gas was off by 0.38 eV on average (70% of their mean size), and too low in 16. Against seven measured activation energies of eliminations from silanes, halodisilanes and germanes in the gas, r²SCAN+rVV10 with zero-point terms was off by 0.18 eV on average (8%), and missed our mark on the changes between like reactions (0.28 eV off, or about 100% of their mean size). On those molecules ωB97M-V (7%) and CCSD(T) (5%) met our marks. The highest step of one atom's removal didn't predict the measured activation energies of eight whole etches of Si and SiO₂, and missed our mark. Three of those, all by halogens or their atoms, had a stage for which no path to a stable product was found, and the other five were off by 0.8 eV on average (about 80%). RPBE has no dispersion term, so can put a state that dispersion binds, as it does a large adsorbed molecule, far too high. The methods' agreement is therefore also counted without it."}], "members": [{"member": "Ge(100)-(2×1), with one Cl on each dimer atom; site 1; (*Ge)GeCl₃; bond to *Ge (a back bond)", "note": "Its own record lists a doubt. Earlier steps left its group in a pit, and the value includes the relief of any strain there. Its layer is crowded, and the value includes that strain or its relief.", "r²SCAN+rVV10": -1.44, "HSE06-D3(BJ)": -1.31, "rev-vdW-DF2": -1.23, "RPBE": -2.79, "ωB97M-V on a cluster": -1.47}, {"member": "Si(100)-(2×1), with one Cl on each dimer atom; site 1; (*Si)SiCl₃; bond to *Si (a back bond)", "note": "Its own record lists a doubt. Earlier steps left its group in a pit, and the value includes the relief of any strain there. Its layer is crowded, and the value includes that strain or its relief.", "r²SCAN+rVV10": -2.99, "HSE06-D3(BJ)": -2.68, "rev-vdW-DF2": -2.74, "RPBE": -4.33, "ωB97M-V": -2.77}, {"member": "Si₀.₅Ge₀.₅(100)-(2×1), with one Cl on each dimer atom; site 1; (*Si)SiCl₃; bond to *Si (a back bond)", "note": "Its own record lists a doubt. Earlier steps left its group in a pit, and the value includes the relief of any strain there. Its layer is crowded, and the value includes that strain or its relief.", "r²SCAN+rVV10": -2.8, "HSE06-D3(BJ)": -2.53, "rev-vdW-DF2": -2.56, "RPBE": -4.14, "ωB97M-V on a cluster": -2.66}, {"member": "Si₀.₅Ge₀.₅(100)-(2×1), with one Cl on each dimer atom; site 2; (*Si)GeCl₃; bond to *Si (a back bond)", "note": "Its own record lists a doubt. Earlier steps left its group in a pit, and the value includes the relief of any strain there. Its layer is crowded, and the value includes that strain or its relief.", "r²SCAN+rVV10": -1.87, "CCSD(T) on a cluster": -1.83, "HSE06-D3(BJ)": -1.67, "rev-vdW-DF2": -1.68, "RPBE": -3.26, "ωB97M-V on a cluster": -1.83}], "agreement": {"margin": 0.03, "all methods but RPBE and ωB97M-V on a cluster and CCSD(T) on a cluster": {"on_each_member's_sign": {"agree": 4, "disagree": 0}, "on_each_pair's_order": {"agree": 6, "disagree": 0}}, "all methods": {"on_each_member's_sign": {"agree": 4, "disagree": 0}, "on_each_pair's_order": {"agree": 6, "disagree": 0}}, "HSE06-D3(BJ) against r²SCAN+rVV10": {"on_each_member's_sign": {"agree": 4, "disagree": 0}, "on_each_pair's_order": {"agree": 6, "disagree": 0}, "mean_difference": 0.228, "mean_absolute_difference_as_percent_of_the_mean_size": 10.0, "mean_absolute_difference_in_changes_between_members_as_percent_of_their_mean_size": 10.9}, "rev-vdW-DF2 against r²SCAN+rVV10": {"on_each_member's_sign": {"agree": 4, "disagree": 0}, "on_each_pair's_order": {"agree": 6, "disagree": 0}, "mean_difference": 0.222, "mean_absolute_difference_as_percent_of_the_mean_size": 9.8, "mean_absolute_difference_in_changes_between_members_as_percent_of_their_mean_size": 3.8}, "RPBE against r²SCAN+rVV10": {"on_each_member's_sign": {"agree": 4, "disagree": 0}, "on_each_pair's_order": {"agree": 6, "disagree": 0}, "mean_difference": -1.35, "mean_absolute_difference_as_percent_of_the_mean_size": 59.6, "mean_absolute_difference_in_changes_between_members_as_percent_of_their_mean_size": 2.9}, "ωB97M-V on a cluster against r²SCAN+rVV10": {"on_each_member's_sign": {"agree": 3, "disagree": 0}, "on_each_pair's_order": {"agree": 3, "disagree": 0}, "mean_difference": 0.05, "mean_absolute_difference_as_percent_of_the_mean_size": 3.4, "mean_absolute_difference_in_changes_between_members_as_percent_of_their_mean_size": 12.5}}}]}